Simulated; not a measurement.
{"formula": "HgCdGeSe4", "space_group": "I-4", "property": "effective masses", "method": {"name": "r²SCAN+rVV10 without spin–orbit coupling or phonons, as the bare bands' conductivity masses, averaged over each edge's carriers at 300 K", "program": "The DFT code and BoltzTraP2 26.3.1", "known_error": "In our tests against HSE06 with spin–orbit coupling, r²SCAN's mean masses were 8% off for the electrons of 12 semiconductors and 13% off for the holes of nine, which were mostly too light."}, "notes": ["A carrier's mass is the harmonic mean over directions.", "The distance to the next band is the least at one k-point, among the states within 0.1 eV of the edge.", "Spin–orbit coupling on its heavy atoms can change the masses markedly.", "Spin–orbit coupling splits a degenerate valence top, and can make the holes' density-of-states mass lighter.", "The remaining notes are on the crystal's structure and ground state.", "Without spin–orbit coupling, a narrow gap in r²SCAN+rVV10 of a compound of Sb, Te, Hg or Tl can be too wide as well as too narrow.", "With spin–orbit coupling a gap in r²SCAN+rVV10 is usually too narrow, so it needn't be nearer the real one than the gap without."], "structure": {"cell": {"a": 5.714, "c": 11.306}, "sites": [["Hg", "2a", 0, 0, 0], ["Cd", "2c", 0, 0.5, 0.25], ["Ge", "2d", 0, 0.5, 0.75], ["Se", "8g", 0.1926, 0.2386, 0.6189]], "relaxed_in": "r²SCAN+rVV10", "starting_structure": "a calculated one from the Open Quantum Materials Database"}, "values": {"electron_mass_mₑ": 0.13, "electron_masses_by_direction_mₑ": {"in the ab plane": 0.13, "along c": 0.14}, "electron_density_of_states_mass_mₑ": 0.12, "effective_density_of_conduction_states_at_300_K_per_cm3": 1.1e+18, "conduction_bottom_at": "Γ", "distance_to_the_next_conduction_band_eV": 1.43, "hole_mass_mₑ": 0.67, "hole_masses_by_direction_mₑ": {"in the ab plane": 0.64, "along c": 0.73}, "hole_density_of_states_mass_mₑ": 1.7, "effective_density_of_valence_states_at_300_K_per_cm3": 5.6e+19, "valence_top_at": "Γ", "distance_to_the_next_valence_band_eV": 0.0}, "ground_state": {"method": "r²SCAN+rVV10", "program": "dft", "energy_above_hull_meV_per_atom": 0, "magnetic_order": "none"}, "notes_on_the_results": {"notes": ["Two bands meet at the valence top, to within 5 meV."]}, "run_times": {"this_property": ["r²SCAN+rVV10 single point with band energies (7 atoms, 4×4×4 k-mesh, bands at 48 k-points): 19 s on 4 vCPUs (Intel Xeon).", "r²SCAN+rVV10 single point with band energies, 5 runs (7 atoms, 4×4×4 k-mesh): from 11 s (bands at 261 k-points) to 19 s (bands at 320 k-points) on 16 vCPUs (Intel Xeon), summing to 78 s.", "BoltzTraP2, band interpolation and Boltzmann transport (7 atoms, 4 bands, 764 irreducible k-points): 23 s on 4 vCPUs (AMD EPYC).", "Together these used 24 vCPU-minutes."]}}